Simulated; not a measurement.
{"formula": "Gd2Mn3Cu9P7", "space_group": "P-6", "property": "Bader charges", "method": {"name": "r²SCAN, with Bader's analysis of the density", "program": "our DFT code", "known_error": "In our tests on over 100 crystals, our DFT code's and VASP's mean charges of an element differed by 0.01 e in the median, and by about 0.3 e at most, in perchlorates, where our DFT code's match a calculation with all the electrons."}, "notes": ["Sites are numbered by element in the order of the structure's list, and are given only where an element's atoms differ by 0.05 e or more.", "A Bader charge is not an oxidation state: in a salt it's usually smaller, and in an alloy it also counts how the atoms share the space.", "Our own script averages the atoms' charges, and gives any maximum of the density on a bond between two like atoms of a non-metal or metalloid to those atoms.", "Electrons between the atoms, as in an electride, count as an atom's unless the density has a maximum there.", "The remaining notes are on the crystal's structure and ground state.", "r²SCAN can give a metal moments that are too large, or that the real one lacks, and can choose the wrong order."], "caution": "The crystal's structure or ground state is in some doubt; see the notes after the results.", "values": {"mean_charges_e": {"Gd": 1.64, "Mn": 0.99, "Cu": 0.18, "P": -1.13}, "charges_of_unlike_sites_e": {"P1": -1.22, "P2": -1.1, "P3": -1.12}, "mean_basin_volumes_Å3": {"Gd": 16.2, "Mn": 11.1, "Cu": 11.7, "P": 18.2}}, "structure": {"cell": {"a": 9.539, "c": 3.792}, "sites": [["Gd", "1a", 0, 0, 0], ["Gd", "1d", "1/3", "2/3", 0.5], ["Mn", "3j", 0.4466, 0.206, 0], ["Cu", "3j", 0.0948, 0.7203, 0], ["Cu", "3k", 0.0435, 0.2854, 0.5], ["Cu", "3k", 0.5015, 0.4497, 0.5], ["P", "1f", "2/3", "1/3", 0.5], ["P", "3j", 0.082, 0.4582, 0], ["P", "3k", 0.2473, 0.2078, 0.5]], "relaxed_in": "r²SCAN", "starting_structure": "a measured one from the Crystallography Open Database"}, "ground_state": {"method": "r²SCAN", "program": "our DFT code", "energy_above_hull_meV_per_atom": 0, "magnetic_order": "ferrimagnetic", "kind_of_order_is_decided_in_this_method": false}, "notes_on_the_results": {"notes": ["The remaining notes are on the crystal's structure and ground state.", "The magnetic order is undecided, since the lowest states are too close to rank with confidence.", "A non-collinear magnetic order, of which none was calculated, is likely to be lower.", "In its magnetic order, a distortion shifts atoms by up to 0.04 Å, which is averaged out in the structure that is given."]}, "run_times": {"this_property": ["Our DFT code, r²SCAN single point with Bader charges (21 atoms, 468 k-points, spin-polarised): 6.5 min on 16 vCPUs (AMD EPYC)."]}}